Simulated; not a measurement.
{"formula": "Cs2AgNp3S8", "space_group": "P1", "property": "Mössbauer parameters", "of": {"nucleus": "237Np"}, "method": {"name": "r²SCAN+rVV10", "program": "dft", "known_error": "In our tests its isomer shifts missed 6 measured ones by 6 mm/s on average, of a range of 92."}, "notes": ["The parameters are for atoms at rest. They are calculated with harder PAW data than usual. Velocities are for the γ ray of 59.54 keV. The coupling is eQVzz, for the ground level's tabulated quadrupole moment Q of +3886 mb (Stone, IAEA, INDC(NDS)-0833, 2021). A site's number counts its element's sites in the structure's order.", "The isomer shift is against NpAl₂, from the density at the nucleus by a straight line that is fitted to the measured shifts of 6 sites. So few sites, of which only one is in a metal, make the known error itself unsure. The one of Np(VI) was missed by 16 mm/s when it was left out of the fit. We haven't compared this nucleus's calculated couplings with measured ones.", "Spin–orbit coupling is left out, which can move the gradients at and beside Np. In our tests it moved some heavy elements' by next to nothing, and Bi's in Bi₂Se₃ by over half.", "The gradients are those of the magnetic state, whose order, uneven filling of the orbitals or slight distortion can give a site a gradient or an asymmetry that the structure's symmetry forbids.", "The remaining notes are on the crystal's structure and ground state.", "A partly filled 5f shell has several states in r²SCAN, and a calculation can end in one that is up to 0.1 eV per atom above the lowest, with another gap and another ranking of the magnetic orders. An order of the 5f electrons can distort a crystal far more here than it really does: in our tests it strained a cubic one by 3.5%.", "The ground state's moments on neptunium are the spins alone, without the orbital moments that spin–orbit coupling brings. The real moments on neptunium, and their order, may be quite different, or they may vanish.", "r²SCAN puts the filled 5f levels of neptunium too high and the empty ones too low, so the real gap may be much wider than r²SCAN's.", "r²SCAN+rVV10 can choose the wrong magnetic order, or give one to a crystal that really has none."], "caution": "The crystal's structure or ground state is in some doubt; see the notes after the results.", "values": {"sites": {"Np1": {"isomer_shift_mm_per_s": -4, "quadrupole_coupling_mm_per_s": null}, "Np2": {"isomer_shift_mm_per_s": -4, "quadrupole_coupling_mm_per_s": null}, "Np3": {"isomer_shift_mm_per_s": -15, "quadrupole_coupling_mm_per_s": null}}, "mean_isomer_shift_mm_per_s": -8}, "structure": {"cell": {"a": 7.867, "b": 7.933, "c": 8.473, "alpha": 102.9, "beta": 91.32, "gamma": 118.75}, "sites": [["Cs", "1a", 0, 0, 0], ["Cs", "1a", 0.3343, 0.6759, 0.0115], ["Ag", "1a", 0.4736, 0.9148, 0.5204], ["Np", "1a", 0.4178, 0.3434, 0.5028], ["Np", "1a", 0.9125, 0.838, 0.4931], ["Np", "1a", 0.9142, 0.3439, 0.5006], ["S", "1a", 0.0998, 0.7174, 0.6675], ["S", "1a", 0.112, 0.2303, 0.6781], ["S", "1a", 0.1957, 0.4246, 0.3264], ["S", "1a", 0.2235, 0.9575, 0.3341], ["S", "1a", 0.612, 0.7319, 0.6661], ["S", "1a", 0.649, 0.2831, 0.6928], ["S", "1a", 0.7143, 0.4491, 0.32], ["S", "1a", 0.7391, 0.9713, 0.3183]], "relaxed_in": "r²SCAN+rVV10", "starting_structure": "a calculated one from the Alexandria database"}, "ground_state": {"method": "r²SCAN+rVV10", "program": "dft", "energy_above_hull_meV_per_atom": 100, "magnetic_order": "ferromagnetic", "kind_of_order_is_decided_in_this_method": false}, "notes_on_the_results": {"notes": ["At Np1 the calculation gives a quadrupole coupling eQVzz of +34.80 mm/s, from Vzz = +17.8 at 65° to its shortest bond (to S) and η = 0.75, with Vzz in 10²¹ V/m².", "At Np2 the calculation gives a quadrupole coupling eQVzz of +41.81 mm/s, from Vzz = +21.4 at 63° to its shortest bond (to S) and η = 0.35, with Vzz in 10²¹ V/m².", "At Np3 the calculation gives a quadrupole coupling eQVzz of +30.04 mm/s, from Vzz = +15.4 at 69° to its shortest bond (to S) and η = 0.75, with Vzz in 10²¹ V/m².", "No quadrupole coupling is given as a value, since the f shell may be partly filled, and this calculation can't be relied on for which of its orbitals are filled.", "No hyperfine field is given, since at Np it usually comes mostly from the 5f electrons' orbital moment, which needs spin–orbit coupling.", "The remaining notes are on the crystal's structure and ground state.", "The crystal's relaxation began in space group R3m with 14 atoms in the primitive cell, and didn't keep that symmetry.", "The magnetic order is undecided, since an order that lay near or below parallel spins in rougher runs has no final run on this structure."]}, "run_times": {"this_property": ["r²SCAN+rVV10 single point with electric field gradients, with its SCF unconverged (28 atoms, 48 k-points, spin-polarised, 800 eV cutoff): 60 min on 32 vCPUs (Intel Xeon).", "r²SCAN+rVV10 single point with electric field gradients (28 atoms, 48 k-points, spin-polarised, 800 eV cutoff): 2.0 h on 32 vCPUs (Intel Xeon).", "Together these used 95 vCPU-hours."]}}